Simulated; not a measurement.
{"formula": "Ba3P3N7", "space_group": "P2/c", "property": "band gap under pressure", "method": {"name": "r²SCAN, from cells of slightly less and more volume with the shape and atoms relaxed, at 0 K", "program": "dft", "known_error": "In our tests of r²SCAN on nine mostly stiff crystals without moments, the gap's dE/d ln V was on average 1.0 eV from the measured one and its dE/dP 7 meV per GPa, though a soft crystal's error per GPa can be many times that."}, "notes": ["The remaining notes are on the crystal's structure and ground state.", "The gap in r²SCAN is typically 20 to 30% too narrow, by our tests."], "caution": "Some of these results are doubtful; see the notes after them.", "structure": {"cell": {"a": 7.162, "b": 7.83, "c": 7.214, "beta": 104.29}, "sites": [["Ba", "2e", 0, 0.0386, 0.25], ["Ba", "4g", 0.2387, 0.394, 0.9589], ["P", "2f", 0.5, 0.1202, 0.25], ["P", "4g", 0.3332, 0.2017, 0.577], ["N", "2f", 0.5, 0.7082, 0.25], ["N", "4g", 0.1244, 0.2772, 0.5696], ["N", "4g", 0.3342, 0.0075, 0.1059], ["N", "4g", 0.3899, 0.2509, 0.3693]], "relaxed_in": "r²SCAN", "starting_structure": "a guess, made by putting other elements into another crystal's structure, and relaxing or resizing it with learned potentials"}, "values": {"gap_slope_with_pressure_meV_per_GPa": null, "gap_slope_with_log_volume_eV": null, "least_direct_gap_slope_with_log_volume_eV": -2.47, "hydrostatic_bulk_modulus_GPa": 94.3}, "ground_state": {"method": "r²SCAN", "program": "dft", "energy_above_hull_meV_per_atom": 0, "band_gap_eV": 3.12, "magnetic_order": "none"}, "notes_on_the_results": {"notes": ["With 2% less and more volume (steps of 0.02 in ln V), and the shape and atoms relaxed, the pressure changes by +1.99 and −1.79 GPa, which is a bulk modulus of 94.3 GPa. Each 1% of volume changes a by 0.25%, b by 0.44% and c by 0.28%, and the angles too.", "The r²SCAN gap changes by +50 meV when squeezed and by −69 meV when stretched. Those make no single slope, as the bottom of the conduction bands moves to another k-point when squeezed. The squeezed side alone gives a dE/d ln V of −2.49 eV and the stretched side −3.47, and neither counts as a result.", "The least direct gap changes by +49 meV when squeezed and by −50 meV when stretched, so its dE/d ln V is −2.47 eV and its dE/dP is 26.2 meV per GPa."]}, "run_times": {"this_property": ["r²SCAN relaxation in a fixed cell, 7 runs (26 atoms, 120 k-points): from 19 s (2 steps) to 49 s (6 steps) on 16 vCPUs (AMD EPYC), summing to 4.0 min.", "r²SCAN single point with band energies, 3 runs (26 atoms, 30 k-points, bands at 37 k-points): 11 to 14 s each on 16 vCPUs (AMD EPYC), summing to 36 s.", "Together these used 74 vCPU-minutes."]}}